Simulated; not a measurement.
{"formula": "KNaSe", "space_group": "Pnma", "property": "Seebeck coefficient against doping and temperature", "of": {"carriers": "electrons"}, "method": {"name": "Boltzmann equation at a constant relaxation time, on r²SCAN's bands with spin–orbit coupling and without rVV10", "program": "The DFT code and BoltzTraP2 26.3.1", "known_error": "In our only tests with gaps over 1 eV in r²SCAN, on three oxides and TiCoSb, whose gaps reach 2.2 eV, it fell short of all 14 measured coefficients, typically by a third. Our checks add no k-points between the lines that a note describes, so a value can occasionally be off by several times what they show, above all where many bands cross near an edge, as in a supercell."}, "notes": ["Each mass is that of one parabolic band with as many electrons and the same conductivity or Seebeck coefficient.", "The values without an axis are for grains of all orientations side by side.", "While one sign of carrier conducts, the coefficient depends on how the relaxation time changes with energy, and not on its length. The second set of values has scattering in proportion to the density of states, which in doped crystals missed measurements by more, nearly always falling short, and sometimes had the wrong sign.", "The highest power factor is sought among the dopings of 10¹⁷ to 10²¹ per cm³ that give the coefficient the carriers' own sign, and leave the Fermi level within 0.5 eV of the gap.", "Doping only moves the Fermi level in the static crystal's bands, which is crude at 10²¹ per cm³. Phonon drag and polarons are left out, and whether the crystal can be so doped or so heated isn't calculated.", "The remaining notes are on the crystal's structure and ground state.", "The gap in r²SCAN+rVV10 is typically 20 to 30% too narrow, by our tests."], "caution": "Some of these results are doubtful; see the notes after them.", "structure": {"cell": {"a": 8.005, "b": 4.789, "c": 8.571}, "sites": [["K", "4c", 0.0108, 0.25, 0.1867], ["Na", "4c", 0.1471, 0.25, 0.5758], ["Se", "4c", 0.2801, 0.25, 0.8958]], "relaxed_in": "r²SCAN+rVV10", "starting_structure": "a measured one from the Crystallography Open Database"}, "values": {"net_doping_per_cm3": [1e+18, 1e+19, 1e+20, 1e+21], "seebeck_coefficient_microvolt_per_K": {"300 K": [-324, -144, -39, null], "600 K": [-414, -223, -76, null], "900 K": [-468, -274, -109, null]}, "seebeck_coefficient_with_scattering_by_density_of_states_microvolt_per_K": {"300 K": [-278, -106, -20, null], "600 K": [-364, -176, -42, null], "900 K": [-415, -222, -65, null]}, "seebeck_coefficient_by_axis_microvolt_per_K": {"a": {"300 K": [-324, -144, -39, null], "600 K": [-414, -223, -76, null], "900 K": [-468, -274, -108, null]}, "b": {"300 K": [-323, -144, -38, null], "600 K": [-414, -222, -75, null], "900 K": [-468, -273, -108, null]}, "c": {"300 K": [-324, -144, -39, null], "600 K": [-415, -224, -77, null], "900 K": [-469, -275, -110, null]}}, "conductivity_over_relaxation_time_1e18_per_ohm_m_s": {"300 K": [0.1, 1.0, 8.9, null], "600 K": [0.099, 0.97, 8.7, null], "900 K": [0.094, 0.93, 8.5, null]}, "conductivity_over_relaxation_time_by_axis_1e18_per_ohm_m_s": {"a": {"300 K": [0.1, 1.0, 8.9, null], "600 K": [0.099, 0.97, 8.7, null], "900 K": [0.094, 0.93, 8.5, null]}, "b": {"300 K": [0.099, 0.97, 8.5, null], "600 K": [0.095, 0.93, 8.3, null], "900 K": [0.09, 0.89, 8.1, null]}, "c": {"300 K": [0.11, 1.1, 9.3, null], "600 K": [0.1, 1.0, 9.2, null], "900 K": [0.099, 0.98, 9.0, null]}}, "fermi_level_above_the_conduction_band_bottom_eV": {"300 K": [-0.03, 0.05, 0.27, null], "600 K": [-0.12, 0.02, 0.26, null], "900 K": [-0.23, -0.04, 0.25, null]}, "conductivity_mass_in_electron_masses": {"300 K": [0.27, 0.28, 0.32, null], "600 K": [0.29, 0.29, 0.32, null], "900 K": [0.3, 0.3, 0.33, null]}, "seebeck_mass_in_electron_masses": {"300 K": [0.26, 0.27, 0.28, null], "600 K": [0.27, 0.27, 0.28, null], "900 K": [0.27, 0.28, 0.29, null]}, "highest_power_factor_over_relaxation_time_1e10_W_per_m_K2_s": {"300 K": 2.1, "600 K": 5.8, "900 K": 10}, "doping_at_that_power_factor_per_cm3": {"300 K": 1e+19, "600 K": 3e+19, "900 K": 6e+19}, "seebeck_coefficient_at_that_power_factor_microvolt_per_K": {"300 K": -134, "600 K": -134, "900 K": -136}, "gap_of_these_bands_eV": 2.73}, "ground_state": {"method": "r²SCAN+rVV10", "program": "dft", "energy_above_hull_meV_per_atom": 0, "magnetic_order": "none"}, "notes_on_the_results": {"notes": ["The bands have a gap of 2.73 eV, against a gap of 2.81 eV without spin–orbit coupling.", "Within 0.3 eV of their bottom, the conduction bands have minima at Γ (one valley).", "The sums count the calculated bands' states within 1.2 eV of the band edges, with BoltzTraP2's limit on the Fermi function's argument (fd._FD_XMAX) set to 60. For the second set, our script finds the mean squared velocity at each energy in bins of 0.005 meV, on up to eight randomly shifted k-meshes.", "BoltzTraP2 interpolated the bands from 238 k-points that symmetry leaves distinct, and misses further points near the edges by about 1 meV. The crystal's lattice planes lie up to 8.6 Å apart, so each k-point near a band edge was put on a line of 16 across the zone, at right angles to those planes. As a check, the sums were repeated with lines of half as many, and with a Fourier series that is smoother from one line to the next, each time with other random shifts. That changes the given tables of Seebeck coefficients and conductivities by 4% or less, with a coefficient's size taken as at least 86 μV/K and at most 500.", "A null Seebeck coefficient at one doping is where the Fermi level would lie over 0.5 eV beyond the gap, which wasn't calculated."]}, "run_times": {"this_property": ["r²SCAN single point, 2 runs (12 atoms): 6 s (45 k-points) and 15 s (128 k-points) on 4 vCPUs (AMD EPYC).", "r²SCAN single point with band energies (12 atoms, 45 k-points, bands at 67 k-points): 7 s on 16 vCPUs (AMD EPYC).", "r²SCAN single point with band energies (12 atoms, 45 k-points, bands at 4 k-points): 7 s on 4 vCPUs (AMD EPYC).", "r²SCAN+SOC single point with band energies, 3 runs (12 atoms, 45 k-points): from 14 s (bands at 35 k-points) to 18 s (bands at 36 k-points) on 16 vCPUs (AMD EPYC), summing to 46 s.", "r²SCAN+SOC single point with band energies (12 atoms, 45 k-points, bands at 166 k-points): 32 s on 16 vCPUs (Intel Xeon).", "BoltzTraP2, band interpolation and Boltzmann transport, 3 runs (12 atoms, 11 bands): from 10 s (238 irreducible k-points) to 12 s (176 irreducible k-points) on 4 vCPUs (Intel Xeon), summing to 33 s.", "BoltzTraP2, band interpolation and search for valleys (12 atoms, 11 bands, 78 irreducible k-points): 3 s on 4 vCPUs (AMD EPYC).", "Together these used 27 vCPU-minutes."]}}